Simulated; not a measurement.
{"series": "Exchange of Br in MBr4 with H2S, in the gas", "what_changes": "the central atom, M", "about": "These values are gathered from the members' own records, and the series may have further members that aren't given here. A pair of members is compared in the methods that have both. The methods disagree on it if two put it in opposite orders, each by more than any stated margin, and it's otherwise too close to tell if one is within that margin. Signs are counted likewise. A percentage is null where the mean size is within the margin. Agreement between methods doesn't show that they're right.", "quantities": [{"quantity": "the reaction's enthalpy at 298 K, in kJ/mol", "methods_and_checks": ["Single points, in Gaussian bases, on PBE0-D3(BJ) structures, with shared vibrational and spin–orbit terms. CCSD(T) is in a triple-zeta basis, with MP2's correction to quadruple zeta. A member may never have been made. The check that follows covers only the members that are marked as within it. On 30 measured exchange enthalpies (nearly all the mean, per ligand, of replacing all of a centre's halides, methyls or hydrides with HF or water), ωB97M-V is off by a mean of 5 kJ/mol (11%), and passes the marks that were set beforehand."], "members": [{"member": "TiBr4", "ωB97M-V": 53.1, "PBE0-D3(BJ)": 53.0, "r²SCAN-D4": 55.3, "ωB97M(2)": 58.8, "CCSD(T)": 54.6}, {"member": "ZrBr4", "ωB97M-V": 64.7, "PBE0-D3(BJ)": 62.9, "r²SCAN-D4": 64.2, "ωB97M(2)": 67.5, "CCSD(T)": 65.5}, {"member": "HfBr4", "ωB97M-V": 64.0, "PBE0-D3(BJ)": 62.0, "r²SCAN-D4": 63.2, "ωB97M(2)": 67.5, "CCSD(T)": 66.3}, {"member": "SiBr4", "ωB97M-V": 25.8, "PBE0-D3(BJ)": 23.2, "r²SCAN-D4": 24.3, "ωB97M(2)": 27.1, "CCSD(T)": 25.7}, {"member": "GeBr4", "ωB97M-V": 23.4, "PBE0-D3(BJ)": 22.0, "r²SCAN-D4": 22.9, "ωB97M(2)": 24.2, "CCSD(T)": 22.7}, {"member": "SnBr4", "ωB97M-V": 34.3, "PBE0-D3(BJ)": 32.9, "r²SCAN-D4": 34.2, "ωB97M(2)": 35.7, "CCSD(T)": 33.4}], "agreement": {"margin": 4.0, "all methods": {"on_each_member's_sign": {"agree": 6, "disagree": 0}, "on_each_pair's_order": {"agree": 13, "disagree": 0, "too_close_to_tell": 2}}, "PBE0-D3(BJ) against ωB97M-V": {"on_each_member's_sign": {"agree": 6, "disagree": 0}, "on_each_pair's_order": {"agree": 13, "disagree": 0, "too_close_to_tell": 2}, "mean_difference": -1.55, "mean_absolute_difference_as_percent_of_the_mean_size": 3.5, "mean_absolute_difference_in_changes_between_members_as_percent_of_their_mean_size": 4.3}, "r²SCAN-D4 against ωB97M-V": {"on_each_member's_sign": {"agree": 6, "disagree": 0}, "on_each_pair's_order": {"agree": 13, "disagree": 0, "too_close_to_tell": 2}, "mean_difference": -0.2, "mean_absolute_difference_as_percent_of_the_mean_size": 2.1, "mean_absolute_difference_in_changes_between_members_as_percent_of_their_mean_size": 6.1}, "ωB97M(2) against ωB97M-V": {"on_each_member's_sign": {"agree": 6, "disagree": 0}, "on_each_pair's_order": {"agree": 13, "disagree": 0, "too_close_to_tell": 2}, "mean_difference": 2.58, "mean_absolute_difference_as_percent_of_the_mean_size": 5.8, "mean_absolute_difference_in_changes_between_members_as_percent_of_their_mean_size": 9.6}, "CCSD(T) against ωB97M-V": {"on_each_member's_sign": {"agree": 6, "disagree": 0}, "on_each_pair's_order": {"agree": 13, "disagree": 0, "too_close_to_tell": 2}, "mean_difference": 0.483, "mean_absolute_difference_as_percent_of_the_mean_size": 2.4, "mean_absolute_difference_in_changes_between_members_as_percent_of_their_mean_size": 6.9}}}, {"quantity": "the saddle point's enthalpy over the separate reactants at 298 K, in kJ/mol", "methods_and_checks": ["Single points, in Gaussian bases, on PBE0-D3(BJ) structures, with shared vibrational and spin–orbit terms. CCSD(T) is in a triple-zeta basis, with MP2's correction to quadruple zeta. A member may never have been made. The check that follows covers only the members that are marked as within it. A check on 9 measured activation energies (of β-hydride elimination from alkyls of B, Al and Ga, and of the decay of SiH4, Si2H6 and GeH4) missed its marks, as only 5 gave a saddle in PBE0. With ωB97M-V added for such saddles, 9 of the same cases give one, and ωB97M-V is off by a mean of 10 kJ/mol (6.3%), and most on Si2H6, whose saddle lies under its products. Its changes between like molecules are 83% off, and too few are clear for a verdict. Any complex of the two reactants isn't calculated here. Where a Lewis acid meets a base such as NH3 or H2O, the barrier from their complex can be higher by 100 kJ/mol or more."], "members": [{"member": "TiBr4", "ωB97M-V": 93.4, "PBE0-D3(BJ)": 71.8, "r²SCAN-D4": 73.7, "ωB97M(2)": 96.5, "CCSD(T)": 93.1}, {"member": "ZrBr4", "ωB97M-V": 68.0, "PBE0-D3(BJ)": 52.4, "r²SCAN-D4": 54.5, "ωB97M(2)": 70.9, "CCSD(T)": 68.2}, {"member": "HfBr4", "ωB97M-V": 70.6, "PBE0-D3(BJ)": 54.7, "r²SCAN-D4": 57.3, "ωB97M(2)": 73.9, "CCSD(T)": 72.4}, {"member": "SiBr4", "ωB97M-V": 149.2, "PBE0-D3(BJ)": 124.2, "r²SCAN-D4": 126.8, "ωB97M(2)": 153.2, "CCSD(T)": 152.9}, {"member": "GeBr4", "ωB97M-V": 134.4, "PBE0-D3(BJ)": 109.1, "r²SCAN-D4": 108.0, "ωB97M(2)": 137.7, "CCSD(T)": 137.3}, {"member": "SnBr4", "ωB97M-V": 90.0, "PBE0-D3(BJ)": 65.1, "r²SCAN-D4": 61.8, "ωB97M(2)": 93.1, "CCSD(T)": 90.8}], "agreement": {"margin": 4.0, "all methods": {"on_each_member's_sign": {"agree": 6, "disagree": 0}, "on_each_pair's_order": {"agree": 13, "disagree": 0, "too_close_to_tell": 2}}, "PBE0-D3(BJ) against ωB97M-V": {"on_each_member's_sign": {"agree": 6, "disagree": 0}, "on_each_pair's_order": {"agree": 13, "disagree": 0, "too_close_to_tell": 2}, "mean_difference": -21.4, "mean_absolute_difference_as_percent_of_the_mean_size": 21.2, "mean_absolute_difference_in_changes_between_members_as_percent_of_their_mean_size": 13.2}, "r²SCAN-D4 against ωB97M-V": {"on_each_member's_sign": {"agree": 6, "disagree": 0}, "on_each_pair's_order": {"agree": 13, "disagree": 0, "too_close_to_tell": 2}, "mean_difference": -20.6, "mean_absolute_difference_as_percent_of_the_mean_size": 20.4, "mean_absolute_difference_in_changes_between_members_as_percent_of_their_mean_size": 19.3}, "ωB97M(2) against ωB97M-V": {"on_each_member's_sign": {"agree": 6, "disagree": 0}, "on_each_pair's_order": {"agree": 13, "disagree": 0, "too_close_to_tell": 2}, "mean_difference": 3.28, "mean_absolute_difference_as_percent_of_the_mean_size": 3.3, "mean_absolute_difference_in_changes_between_members_as_percent_of_their_mean_size": 1.0}, "CCSD(T) against ωB97M-V": {"on_each_member's_sign": {"agree": 6, "disagree": 0}, "on_each_pair's_order": {"agree": 13, "disagree": 0, "too_close_to_tell": 2}, "mean_difference": 1.52, "mean_absolute_difference_as_percent_of_the_mean_size": 1.6, "mean_absolute_difference_in_changes_between_members_as_percent_of_their_mean_size": 4.8}}}]}